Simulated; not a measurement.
{"property": "core-level binding energies and their shifts (XPS)", "surface": "bare GaAs(110)", "species": "XeF2 (xenon difluoride), after a reaction on the surface. It is split into Xe (with no bond to the surface), F (bonded to the surface's Ga) and F (bonded to the surface's As). Within the adsorbate 2 Xe–F bonds opened.", "structure_from": "r²SCAN+rVV10 in our DFT code relaxed it, after a search with a learned potential. That search was for the whole adsorbate and met this product on the way, so other products may lie lower, and the barrier to it wasn't calculated. In that functional it lies at -5.04 eV from the clean slab and the free adsorbate.", "series": ["Core levels of the products of the adsorption of fluorinating gases on bare GaAs(110), changing the gas", "Core levels of the products of the adsorption of XeF2 on the bare (110) faces of zinc-blende semiconductors, changing the compound"], "slab": "The slab was cut from the bulk crystal, with 5 atomic layers and a bare, relaxed back. The lowest 2 are held. Here its cell has 30 Ga, 30 As, Xe and 2 F in all, on 1.35 nm², which makes 0.74 of the added species per nm².", "definition": "A binding energy is the energy that takes one electron out of that atom's core shell, with the other electrons relaxed and the nuclei held, as in the main line of an X-ray photoelectron spectrum (XPS). It counts from the clean face's vacuum level, with the substrate's own lines held where they are on the clean face, as spectra are aligned in practice. A measured spectrum counts from the sample's Fermi level, and so lies several eV lower, so it's the distances between the lines here, the substrate's included, that compare with one. A shift is this line less the other, so that a positive one is a higher binding energy. Its initial-state part is the change in the depth of the shell's Kohn–Sham level without a hole, and its final-state part is the rest, which is negative where the hole is better screened. Satellites, multiplets and vibrations are left out.", "method": "Plane-wave PAW DFT in VASP 6.6.1, in r²SCAN, HSE06 and PBEsol, all on that one structure, with a cutoff of 450 eV, real-space projectors, Gaussian smearing of 0.05 eV, a shifted 2×2 mesh, and the Coulomb kernel cut off across the vacuum. The PAW files are Ga_d, As_GW, Xe_GW and F. Each energy is the difference of two self-consistent total energies, with and without the hole (ΔSCF). The hole is spherical and has no spin, and the rest of the core is frozen. The runs have no spin. The electron leaves the slab. Our own classical correction turns the thin slab, with a hole in every cell, into a thick solid with one hole. It treats the hole as a charge in a layered dielectric (after Komsa and Pasquarello, Phys. Rev. Lett. 110, 095505, 2013), whose permittivity is the slab's own answer to a field in r²SCAN. With a hole the bands' fillings are held, with few or no empty bands, so VASP's warnings of too few bands and of their order are expected. The energy is minimised until a step gains under 3 meV, or for at most 16 steps (twice, if those still gain over 30), in PBEsol from the ground state's orbitals, and then in each other functional from the last one's. That aims at the state which grows out of the ground state, though where the hole pulls an empty level down, electrons can drift into it. HSE06 took one point of that mesh, plus r²SCAN's change from there to the whole mesh. Charges are Bader's, from critic2, and count the hole's own. They're only a rough guide to a shift, since a hole makes its atom's basin swell, and the border between two atoms of one element moves easily. So a species' gain of Bader electrons overstates what the hole draws from the slab, most of all where its atom is bonded to the surface. A bond here is a distance within about 0.4 Å of the sum of two covalent radii.", "scale": "The calculation gives only differences, so each functional is made to match one measured line of each element, which no shift depends on: F 1s at 694.31 eV in HF gas (as given by Beach, 1985); Xe 3d5/2 at 676.7 eV in Xe gas (as given by Schippers et al., 2014); Ga 2p3/2 at 1116.4 eV from the Fermi level in gallium (as given by the X-Ray Data Booklet), with HSE06 made to match r²SCAN on GaMe3 gas instead; As 3d5/2 at 41.7 eV from the Fermi level in arsenic (as given by the X-Ray Data Booklet), with HSE06 made to match r²SCAN on AsH3 gas instead. ", "known_errors": "Our lab check was on bare and ended faces of Si, Ge, diamond and SiC, small organic molecules on Si and Ge, and bare III–V faces. r²SCAN missed 31 measured shifts between two lines of one element in one sample by 0.12 eV on average, or 25% of their mean size (HSE06 by 0.12 eV and PBEsol by 0.14 eV), and by 0.6 at most, and had the right sign in 24 of the 25 of 0.2 eV or more. It missed 6 distances between lines of unlike elements by 0.17 eV on average, or 0.06% (HSE06 by 0.16 eV and PBEsol by 0.24 eV), and by 0.3 at most. In a change of those from one species or surface to another it missed by 0.23 eV, or 25% of the changes' mean size. That met our own marks. It had no case like this one, with such a species on this sort of substrate, so these values' errors may be larger. The scale of Ga and As is set in a metallic crystal, and carries over to other materials less well. On such scales r²SCAN's binding energies of gases were off from measurements by -0.1 to +0.1 eV for Sn, -1.2 to -0.3 eV for Ti, -1.1 to -0.3 eV for Cr, +0.3 to +0.4 eV for Fe and +0.2 to +0.9 eV for Co (at most 0.3%), and no other element was tested. A distance between such a line and another element's has that error too, and shifts between like compounds should be surer. On the molecules by which we chose the PAW files, r²SCAN's shifts differed on average from those of all-electron PySCF, whose whole core relaxes, by 0.03 eV for F (3%; 8 molecules; 0.01 eV in the final-state part alone), 0.04 eV for Xe (1%; 2 molecules; 0.05 eV in the final-state part alone), 0.04 eV for Ga (2%; 4 molecules; 0.29 eV in the final-state part alone) and 0.07 eV for As (3%; 3 molecules; 0.03 eV in the final-state part alone). In tests on a few insulators and semiconductors, a line moved by 0.03 eV on average and 0.16 at most with the holes twice as far apart, at the same coverage (21 holes, in PBEsol); by 0.03 eV on average and 0.10 at most with a thicker slab (9 holes, in PBEsol); by 0.01 eV on average and 0.08 at most with a finer k-mesh (15 holes, in PBEsol); by 0.03 eV on average and 0.13 at most with a cutoff of 600 eV and exact projectors (9 holes, in r²SCAN). Between our thin slabs of one compound, the distance of the substrate's own lines from each other varies by up to about 0.4 eV (0.7 in SrTiO₃). No shift of a surface species from a free molecule was checked against measurements, and such a one also has the error of the face's vacuum level. The lines are for this coverage, and include the field of the species in the other cells. In three PBEsol tests outside metals, a quarter of the coverage moved a line by 0.14 to 0.37 eV, or 14 to 27% of the species' change to the vacuum level. A line also depends on its structure: bonds 0.02 Å shorter moved one molecule's Hf 4f by 0.22 eV.", "substrate": {"about": "Its own lines are of a hole on one atom near the clean slab's middle, which is only 4 Å under its outermost atoms, moved by their initial-state shifts to the mean of that element's atoms there.", "binding_energy_eV": {"Ga 2p3/2": {"r²SCAN": 1121.82, "HSE06": 1121.84, "PBEsol": 1121.66}, "As 3d5/2": {"r²SCAN": 45.7, "HSE06": 45.74, "PBEsol": 45.76}}, "electronic_permittivity_in_the_slab's_middle_in_r²SCAN": 12.0, "change_of_the_vacuum_level_from_the_clean_face's_in_r²SCAN_eV": 0.2}, "lines": [{"line": "F 1s", "atom": "F1", "which_is": "F, bonded to As of the surface", "atoms_like_it_with_itself": 1, "bond_lengths_ang": {"surface As": [1.77]}, "height_over_the_clean_face's_outermost_heavy_atom_ang": 0.9, "binding_energy_eV": {"r²SCAN": 689.37, "HSE06": 689.29, "PBEsol": 689.3}, "shifts": [{"from": "free XeF2's F bonded to Xe", "eV": {"r²SCAN": -1.97, "HSE06": -1.93, "PBEsol": -2.16}, "initial-state_part_in_r²SCAN_eV": 0.08, "final-state_part_in_r²SCAN_eV": -2.05}], "in_r²SCAN": {"bader_charge_without_and_with_the_hole_e": [-0.67, 0.01], "species'_gain_of_bader_electrons_with_the_hole": 0.29, "correction_for_the_hole's_images_already_included_eV": 2.18}}, {"line": "Xe 3d5/2", "atom": "Xe2", "which_is": "Xe (which has no bond to the surface)", "atoms_like_it_with_itself": 1, "height_over_the_clean_face's_outermost_heavy_atom_ang": 2.3, "binding_energy_eV": {"r²SCAN": 675.17, "HSE06": 675.14, "PBEsol": 675.09}, "shifts": [{"from": "free XeF2's Xe bonded to 2 F", "eV": {"r²SCAN": -4.45, "HSE06": -4.69, "PBEsol": -4.39}, "initial-state_part_in_r²SCAN_eV": -2.66, "final-state_part_in_r²SCAN_eV": -1.79}], "in_r²SCAN": {"bader_charge_without_and_with_the_hole_e": [0.04, 0.91], "species'_gain_of_bader_electrons_with_the_hole": 0.14, "correction_for_the_hole's_images_already_included_eV": 2.54}}, {"line": "F 1s", "atom": "F3", "which_is": "F, bonded to Ga of the surface", "atoms_like_it_with_itself": 1, "bond_lengths_ang": {"surface Ga": [1.78]}, "height_over_the_clean_face's_outermost_heavy_atom_ang": 1.2, "binding_energy_eV": {"r²SCAN": 688.18, "HSE06": 688.07, "PBEsol": 688.21}, "shifts": [{"from": "free XeF2's F bonded to Xe", "eV": {"r²SCAN": -3.16, "HSE06": -3.15, "PBEsol": -3.25}, "initial-state_part_in_r²SCAN_eV": -1.56, "final-state_part_in_r²SCAN_eV": -1.6}], "in_r²SCAN": {"bader_charge_without_and_with_the_hole_e": [-0.74, 0.0], "species'_gain_of_bader_electrons_with_the_hole": 0.23, "correction_for_the_hole's_images_already_included_eV": 2.25}}, {"line": "Ga 2p3/2", "atom": "Ga4", "which_is": "surface Ga bonded to 3 As, and to F of the species", "atoms_like_it_with_itself": 1, "bond_lengths_ang": {"As": [2.42, 2.45, 2.55], "species F": [1.78]}, "height_over_the_clean_face's_outermost_heavy_atom_ang": -0.2, "binding_energy_eV": {"r²SCAN": 1121.78, "HSE06": 1121.82, "PBEsol": 1121.61}, "shifts": [{"from": "the substrate's own line", "eV": {"r²SCAN": -0.04, "HSE06": -0.01, "PBEsol": -0.05}, "initial-state_part_in_r²SCAN_eV": -0.6, "final-state_part_in_r²SCAN_eV": 0.56}], "in_r²SCAN": {"bader_charge_without_and_with_the_hole_e": [1.07, 1.09], "correction_for_the_hole's_images_already_included_eV": 2.09}}, {"line": "As 3d5/2", "atom": "As5", "which_is": "surface As bonded to 3 Ga, and to F of the species", "atoms_like_it_with_itself": 1, "bond_lengths_ang": {"Ga": [2.45, 2.45, 2.55], "species F": [1.77]}, "height_over_the_clean_face's_outermost_heavy_atom_ang": -0.4, "binding_energy_eV": {"r²SCAN": 47.03, "HSE06": 47.13, "PBEsol": 46.94}, "shifts": [{"from": "the substrate's own line", "eV": {"r²SCAN": 1.34, "HSE06": 1.39, "PBEsol": 1.18}, "initial-state_part_in_r²SCAN_eV": 1.04, "final-state_part_in_r²SCAN_eV": 0.3}], "in_r²SCAN": {"bader_charge_without_and_with_the_hole_e": [0.13, 0.08], "correction_for_the_hole's_images_already_included_eV": 2.04}}], "agreement_of_the_functionals": {"shifts_whose_sign_they_agree_on": 4, "shifts_whose_sign_they_disagree_on": 0, "other_shifts_within_0.1_eV_of_zero_in_one_or_more": 1, "their_mean_span": "0.17 eV, or 8% of the shifts' mean size"}, "clean_face's_top_atoms'_binding_energies_in_r²SCAN_eV": ["As bonded to 3 Ga, 0.0 Å deep: 45.49", "Ga bonded to 3 As, 0.7 Å deep: 1122.11"], "structure": {"about": "In Å, with z along the outward normal. The atoms with lines are numbered, and the rest of the species and the slab's nearest atoms follow.", "cell_ang": [[11.98, 0.0, 0.0], [0.0, 11.295, 0.0], [0.0, 0.0, 21.0]], "atoms": ["F1 0.00 0.00 0.00", "Xe2 1.57 -3.60 1.33", "F3 -2.10 -3.49 0.24", "Ga4 -2.35 -2.42 -1.16", "As5 -0.16 -1.14 -1.35", "As -4.14 -0.82 -0.87", "Ga -0.13 0.41 -3.25", "As -2.12 -3.85 -3.15", "Ga 2.06 -2.15 -1.55"]}, "run_times": ["the ground state of a slab in VASP, in PBEsol and then r²SCAN, with its answer to a field (63 atoms): 1,084 s on 16 vCPUs (Intel Xeon).", "the ground state of a slab in VASP, in PBEsol and then r²SCAN and then HSE06 (63 atoms): 1,193 s on 16 vCPUs (Intel Xeon).", "a core hole of a slab in VASP, in PBEsol and then r²SCAN, 5 runs (63 atoms): 373 to 578 s each on 16 vCPUs (AMD EPYC).", "a core hole of a slab in VASP, in PBEsol and then r²SCAN and then HSE06, 5 runs (63 atoms): 624 to 1,176 s each on 16 vCPUs (AMD EPYC, Intel Xeon)."]}